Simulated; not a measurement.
{"formula": "AlVO4", "space_group": "I-4", "property": "surface energy and band edges", "of": {"face": "(1 0 1)", "terminations": ["half a plane of O, with Al at 1.73 Å beneath it as cut", "half a plane of O, with V at 1.68 Å beneath it as cut"]}, "method": {"name": "r²SCAN on a slab", "program": "dft"}, "notes": ["The cut leaves half of one plane on each side, and a face that ends in a whole plane can have very different values.", "The cut breaks 1.9 Al–O (1.75 Å) and 1.9 V–O (1.70 Å) bonds per nm², for the two new faces together.", "The slab's two sides differ, so its energy and stress are their means, and any pair of numbers is in the order of the terminations.", "The slab is bare and stoichiometric. A learned potential (PET-OMat) chose its cut.", "The remaining notes are on the crystal's structure and ground state.", "In our tests on thirteen oxides of pentavalent V, the gap in r²SCAN was from 13% narrower than the measured one to 30% wider, and more often wider."], "caution": "Some of these results are doubtful; see the notes after them.", "values": {"mean_surface_energy_J_per_m2": null, "ionisation_energy_eV": null, "electron_affinity_eV": null}, "structure": {"cell": {"a": 5.547, "c": 7.937}, "sites": [["Al", "2a", 0, 0, 0], ["V", "2c", 0, 0.5, 0.25], ["O", "8g", 0.0438, 0.2536, 0.1267]], "relaxed_in": "r²SCAN", "starting_structure": "a calculated one from the Open Quantum Materials Database", "slab": {"atoms": 60, "thickness_A": 22.7, "surface_cell": {"a": 5.55, "b": 9.68, "gamma": 90.0}}}, "ground_state": {"method": "r²SCAN", "program": "dft", "energy_above_hull_meV_per_atom": 40, "magnetic_order": "none"}, "notes_on_the_results": {"notes": ["As cut, the slab has an electric field inside, from a polar cut or from charge that passes between its sides, and it wasn't relaxed. Another termination of this face needn't have one. Such a field tilts a slab's levels, and makes its energy depend on its thickness. So its figures are unreliable, and none is given as a value.", "The remaining notes are on the crystal's structure and ground state.", "The crystal's relaxation moved far from the starting structure.", "The crystal lies 40 meV per atom above another structure of this formula, one from the Materials Project in space group P-1."], "on_the_method": {"known_error": "None applies, since it gives no value."}}, "run_times": {"this_property": ["The learned potential PET-OMat, first guess at the structure, which DFT may not use (6 atoms): 14 s on 4 vCPUs (AMD EPYC).", "The learned potential PET-OMat, screening and relaxations of candidate slabs, 5 runs (at most 128 atoms): from 65 s (1 face) to 8.6 min (12 faces) on 16 vCPUs, summing to 17 min.", "r²SCAN single point, 14 runs: from 15 s (42 atoms, 12 k-points, cell with vacuum) to 7.2 min (96 atoms, 30 k-points, cell with vacuum) on 16 vCPUs, summing to 22 min.", "r²SCAN single point, 10 runs: from 9 s (12 atoms, 66 k-points) to 1.7 min (6 atoms, 1,500 k-points) on 4 vCPUs (Intel Xeon), summing to 5.7 min.", "r²SCAN relaxation in a fixed cell, 6 runs (9 k-points, cell with vacuum): from 37 s (42 atoms, 6 steps) to 2.0 min (48 atoms, 11 steps) on 16 vCPUs (Intel Xeon), summing to 7.1 min.", "r²SCAN single point with band energies, 3 runs (cell with vacuum): from 64 s (42 atoms, 12 k-points, bands at 22 k-points) to 1.9 min (42 atoms, 12 k-points, bands at 29 k-points) on 16 vCPUs (Intel Xeon), summing to 4.6 min.", "r²SCAN single point with band energies (6 atoms, 4×4×4 k-mesh, bands at 1 k-point): 7 s on 4 vCPUs (Intel Xeon).", "HSE06 single point with band energies (6 atoms, 4×4×4 k-mesh, bands at 1 k-point): 14 s on 16 vCPUs (AMD EPYC).", "HSE06 single point, 2 runs (30 atoms, 6 k-points, cell with vacuum): 84 to 91 s each on 16 vCPUs (Intel Xeon).", "Together these used 15 vCPU-hours.", "These runs were for 6 cuts of its faces together."]}}